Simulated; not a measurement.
{"formula": "C12H18Cu4I4N4", "space_group": "P-1", "property": "effective masses", "method": {"name": "r²SCAN+rVV10 without spin–orbit coupling or phonons, as the bare bands' conductivity masses, averaged over each edge's carriers at 300 K", "program": "The DFT code and BoltzTraP2 26.3.1", "known_error": "In our tests against HSE06 with spin–orbit coupling, r²SCAN's mean masses were 8% off for the electrons of 12 semiconductors and 13% off for the holes of nine, which were mostly too light."}, "notes": ["A carrier's mass is the harmonic mean over directions.", "The distance to the next band is the least at one k-point, among the states within 0.1 eV of the edge.", "Spin–orbit coupling on its heavy atoms can change the masses markedly.", "Values are capped at 50 mₑ. A heavier mass is only rough, and the interpolation's noise can make it far too light.", "Coordinates of k are in the reciprocal axes of the conventional cell.", "The remaining notes are on the crystal's structure and ground state.", "r²SCAN binds monovalent Cu in halides too weakly against divalent Cu and the metal, by 0.3 to 0.5 eV for each Cu atom in our tests against measurement. So it makes the real CuCl, CuBr and CuI unstable, and halides with less Cu too stable.", "r²SCAN+rVV10 puts Cu's and Ag's filled d levels too high, so such a compound's gap is typically 0.6 to 1.1 eV too narrow, and can close."], "structure": {"cell": {"a": 4.169, "b": 10.231, "c": 12.201, "alpha": 108.78, "beta": 95.01, "gamma": 93.72}, "sites": [["N", "2i", 0.0584, 0.2316, 0.2132], ["N", "2i", 0.331, 0.095, 0.2851], ["H", "2i", 0.1305, 0.8987, 0.1619], ["H", "2i", 0.2123, 0.9303, 0.9298], ["H", "2i", 0.1695, 0.9573, 0.4275], ["H", "2i", 0.2385, 0.8754, 0.6076], ["H", "2i", 0.3145, 0.128, 0.5165], ["H", "2i", 0.2941, 0.64, 0.6132], ["H", "2i", 0.3467, 0.4426, 0.3867], ["H", "2i", 0.3706, 0.0492, 0.6917], ["H", "2i", 0.4128, 0.3409, 0.4786], ["Cu", "2i", 0.0223, 0.6111, 0.8442], ["Cu", "2i", 0.4961, 0.4516, 0.8468], ["C", "2i", 0.0342, 0.9043, 0.8546], ["C", "2i", 0.1331, 0.01, 0.1891], ["C", "2i", 0.2796, 0.2282, 0.2978], ["C", "2i", 0.3883, 0.0288, 0.4627], ["C", "2i", 0.4458, 0.3491, 0.3929], ["C", "2i", 0.4507, 0.9515, 0.6387], ["I", "2i", 0.0593, 0.6439, 0.2898], ["I", "2i", 0.4654, 0.3049, -0.0027]], "relaxed_in": "r²SCAN+rVV10", "starting_structure": "a measured one from the Crystallography Open Database"}, "values": {"electron_mass_mₑ": 0.98, "electron_masses_by_direction_mₑ": {"at 3° from a": 0.44, "at 19° from the normal to the ab plane": 1.7, "at 19° from b": 4.5}, "electron_mass_within_layers_mₑ": 0.79, "electron_density_of_states_mass_mₑ": 1.3, "effective_density_of_conduction_states_at_300_K_per_cm3": 3.7e+19, "conduction_bottom_at": "Γ", "distance_to_the_next_conduction_band_eV": 0.11, "hole_mass_mₑ": 2.0, "hole_masses_by_direction_mₑ": {"along a": 0.68, "at 3° from the normal to the ac plane": "over 50", "at 6° from c": "over 50"}, "hole_mass_within_layers_mₑ": 1.4, "hole_density_of_states_mass_mₑ": 4.9, "effective_density_of_valence_states_at_300_K_per_cm3": 2.7e+20, "valence_top_at": "zone-boundary point k = (0, 0, 0.5)", "distance_to_the_next_valence_band_eV": 0.07}, "ground_state": {"method": "r²SCAN+rVV10", "program": "dft", "energy_above_hull_meV_per_atom": 170, "magnetic_order": "none"}, "notes_on_the_results": {"notes": ["The valence band comes within 0.02 eV of its top at Γ too.", "Holes, whose edge lies at the zone-boundary point k = (0, 0, 0.5): 0.68 mₑ along a, 390 at 3° from the normal to the ac plane and 540 at 6° from c, with a harmonic mean of 2.04. Within the layers the mass runs from 0.68 mₑ along a to 480 along [01−1], with a harmonic mean of 1.36, or 1.34 with the heavier counted as 50. Their band comes within 0.02 eV of that edge at Γ, where the gap counts as direct. Their density-of-states mass, with all bands and valleys, is 4.90 mₑ. At the edge's own wavevector, the next band lies 0.15 eV lower. Among the states within 0.1 eV of the edge, that vertical distance falls to about 0.07 eV."]}, "run_times": {"this_property": ["r²SCAN+rVV10 single point with band energies, 5 runs (42 atoms, 20 k-points): from 20 s (bands at 61 k-points) to 58 s (bands at 320 k-points) on 16 vCPUs (AMD EPYC), summing to 3.6 min.", "BoltzTraP2, band interpolation and Boltzmann transport (42 atoms, 7 bands, 517 irreducible k-points): 6 s on 4 vCPUs (Intel Xeon).", "Together these used 57 vCPU-minutes."]}}